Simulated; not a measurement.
{"formula": "Rb2YGaCl6", "space_group": "R-3", "property": "Bader charges", "method": {"name": "r²SCAN+rVV10, with Bader's analysis of the density", "program": "our DFT code", "known_error": "In our tests on over 100 crystals, our DFT code's and VASP's mean charges of an element differed by 0.01 e in the median, and by about 0.3 e at most, in perchlorates, where our DFT code's match a calculation with all the electrons."}, "notes": ["A Bader charge is not an oxidation state: in a salt it's usually smaller, and in an alloy it also counts how the atoms share the space.", "Our own script averages the atoms' charges, and gives any maximum of the density on a bond between two like atoms of a non-metal or metalloid to those atoms.", "The remaining notes are on the crystal's structure and ground state.", "The gap of a halide in r²SCAN+rVV10 is typically 25 to 35% too narrow, by our tests."], "structure": {"cell": {"a": 7.826, "c": 17.476}, "sites": [["Rb", "6c", 0, 0, 0.2506], ["Y", "3a", 0, 0, 0], ["Ga", "3b", 0, 0, 0.5], ["Cl", "18f", 0.029, 0.4311, 0.752]], "relaxed_in": "r²SCAN+rVV10", "starting_structure": "a calculated one from the Alexandria database"}, "values": {"mean_charges_e": {"Rb": 0.89, "Y": 2.16, "Ga": 0.76, "Cl": -0.78}, "mean_basin_volumes_Å3": {"Rb": 30.3, "Y": 13.7, "Ga": 22.6, "Cl": 35.3}}, "ground_state": {"method": "r²SCAN+rVV10", "program": "our DFT code", "energy_above_hull_meV_per_atom": 82, "magnetic_order": "none"}, "run_times": {"this_property": ["Our DFT code, r²SCAN+rVV10 single point with Bader charges (10 atoms, 5×5×5 k-mesh): 16 s on 4 vCPUs (AMD EPYC)."]}}